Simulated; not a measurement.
{"property": "migration barrier, by several methods", "host": "BAs", "host_structure": "zinc-blende", "defect": "interstitial P", "charge": -1, "unpaired_electrons": 0, "definition": "The highest point of the lowest path that was found on which the guest can travel without end in at least one direction, counted from the defect's lowest form (a form is a relaxed local minimum), at a fixed charge and spin. As for diffusion in equilibrium, the path needn't pass through that form, though a guest that starts there has to get out of it first. The guest may take a host atom's site while that atom stays beside it (within 3.3 Å for the lowest form, unless the path has a lower one, and about 4.7 Å on the way, or 0.3 Å more in the larger cell). It leaves out the energy to form the defect, and any trapping at others. That path is r²SCAN's, for travel in all three dimensions. A rough first look in r²SCAN tried the charges +3, +1, 0 and −1. This one was taken as the lowest of those over part of the gap. It needn't be the stable one at a given Fermi level.", "in_every_method": "The structures are r²SCAN's, in fixed supercells on the host's r²SCAN lattice, and the other methods' values are at those. A method shares the doubts of those that it builds on. There is no zero-point, thermal or spin–orbit term, and the two functionals have no added dispersion term. The values are for supercells with no spin polarisation, and a state with opposite moments on two parts of the defect can be lower. A charged cell has a uniform background, and no correction, which would nearly cancel in a barrier.", "check_against_measurements": "Only the two functionals were set against measurements of anything like this defect. The search can miss a lower form or path, which no later method would mend, and a measured barrier can include trapping or be along a harder direction.", "methods": [{"method": "r²SCAN", "program": "dft", "how": "Plane-wave PAW DFT, on the host's r²SCAN lattice, with the supercell fixed and all atoms free. Forms were relaxed from many starts and joined by climbing-image elastic bands, in r²SCAN at 420 eV, in 64 sites with 2×2×2 k-points. The search then went on from its low forms and hops in 216 sites with one mean-value k-point. In all it took 68 relaxations and 69 bands in r²SCAN. r²SCAN's barrier is from single points on the deciding structures, at 520 eV with 2×2×2 k-points. Those runs were made earlier, and aren't among the times below.", "known_error": "It missed 10 loosely measured barriers of interstitials, most in nitrides, by 0.43 eV on average (at worst 1.15 too low).", "barrier_eV": 1.55}, {"method": "HSE06", "program": "dft", "how": "r²SCAN's value, plus the change from r²SCAN to HSE06 in self-consistent single points, in 64 sites at 520 eV with 2×2×2 k-points.", "known_error": "With its own structures it did about as well as r²SCAN on those.", "barrier_eV": 1.72}, {"method": "RPA+ on r²SCAN's orbitals", "program": "dft", "how": "r²SCAN's value, plus the change from r²SCAN to exact exchange with random-phase correlation and a local short-range correction, evaluated once on r²SCAN's orbitals. That is for the whole cell of 64 sites at 500 eV, without the cores' correlation, at the one k-point (½, ½, 0).", "known_error": "It wasn't checked on this sort of defect, and was no nearer than r²SCAN to other guests' measured barriers. Another k-point moved its change by up to 0.24 eV in a test with a small gap, and by 0.03 or less in four others.", "doubts": ["Some of these results are doubtful; see the notes after them."], "barrier_eV": 1.61, "each_run_with_its_scf": ["14.2 minutes on 32 vCPUs, with 18 GiB", "13.7 minutes on 32 vCPUs, with 18 GiB"], "notes_on_the_results": {"doubts": ["r²SCAN's gap at that k-point is only 0.23 eV in one structure, and the RPA is unsure at small gaps.", "r²SCAN's own value at that k-point differs by 0.38 eV from that with the cell's usual sampling, so the defect's levels disperse or its state differs."]}}, {"method": "RPA+ on HSE06's orbitals", "program": "dft", "how": "HSE06's value, plus the change from HSE06 to exact exchange with random-phase correlation and a local short-range correction, evaluated once on HSE06's orbitals. That is for the whole cell of 64 sites at 500 eV, without the cores' correlation, at the one k-point (½, ½, 0).", "known_error": "It wasn't checked on this sort of defect, and was no nearer than r²SCAN to other guests' measured barriers. Other k-points moved its change by up to 0.05 eV in five hops in Si and Ge.", "doubts": ["Some of these results are doubtful; see the notes after them."], "barrier_eV": 1.65, "each_run_with_its_scf": ["17.4 minutes on 32 vCPUs, with 21 GiB", "15.8 minutes on 32 vCPUs, with 21 GiB"], "notes_on_the_results": {"doubts": ["HSE06's own value at that k-point differs by 0.33 eV from that with the cell's usual sampling, so the defect's levels disperse or its state differs."]}}, {"method": "CCSD(T) embedded in RPA+", "program": "dft", "how": "The value in RPA+ on HSE06's orbitals, plus the change when coupled cluster with singles, doubles and perturbative triples replaces it for 42 electrons on and around 1 P, 2 As and 5 B, in the same cell and at the same k-point. It keeps about 8 to 11 virtual natural orbitals for each occupied one, with an MP2 correction for more. The rest of the crystal stays in RPA+.", "known_error": "It wasn't checked on this sort of defect, and was no nearer than r²SCAN to other guests' measured barriers. A larger region or more virtual orbitals moved it by up to 0.03 eV in five simple closed-shell hops.", "doubts": ["Some of these results are doubtful; see the notes after them."], "barrier_eV": 1.61, "each_run_with_its_scf_and_rpa": ["31.2 minutes on 32 vCPUs, with 24 GiB", "34.9 minutes on 32 vCPUs, with 26 GiB"], "notes_on_the_results": {"doubts": ["The region's orbitals weren't clearly set apart from the rest in both structures, so the two regions may not be alike."]}}], "warnings_in_those_runs": {"correlation_precision": "With these settings, the correlated method runs partly below double precision."}, "structures": {"about": "r²SCAN's places in the smaller cell, in Å, of the atoms near the change, at the minimum and then at the saddle, where like atoms are paired by nearness. The saddle needn't lie beside the minimum, so the arrows needn't show a single hop, and an atom's periodic image may be nearer to the guest than the place that is shown. A star marks CCSD(T)'s region.", "unit_cell_ang": [[4.784, 0.0, 0.0], [0.0, 4.784, 0.0], [0.0, 0.0, 4.784]], "supercell_ang": [[0.0, 0.0, 9.568], [9.568, 0.0, 0.0], [0.0, 9.568, 0.0]], "atoms": ["P* 0.00 0.00 0.00 → -0.28 -0.47 -0.53", "As* -0.01 0.75 1.96 → -0.13 0.69 1.39", "B* -1.61 -0.86 -0.41 → -1.99 -0.79 -0.20", "B* 0.88 1.62 -0.52 → 0.91 1.67 -0.15", "B* -1.67 1.67 2.44 → -1.59 1.67 2.31", "B* 0.94 -0.91 2.54 → 0.89 -0.79 2.32", "As* -0.37 -2.10 -1.49 → -0.13 -2.39 -1.68", "B* 0.87 -0.84 -2.63 → 0.91 -0.85 -2.66", "As 2.15 0.40 -1.53 → 2.07 0.39 -1.39", "As -0.38 2.88 3.51 → -0.35 2.81 3.45", "As 2.16 0.36 3.55 → 2.09 0.39 3.46", "As -2.79 0.40 -1.44 → -2.92 0.43 -1.42", "As 1.97 2.70 0.98 → 2.10 2.83 1.03", "As 1.97 -1.94 1.03 → 1.98 -1.98 0.98", "B 0.87 1.60 4.65 → 0.84 1.58 4.62", "B 0.82 -3.19 -0.19 → 0.89 -3.32 -0.21", "B -1.57 1.60 -2.61 → -1.55 1.54 -2.54", "As -2.80 0.38 3.46 → -2.76 0.39 3.42", "As -0.37 2.83 -1.47 → -0.35 2.76 -1.36", "As -0.36 -2.08 3.50 → -0.35 -2.00 3.42"]}, "run_times": ["r²SCAN single point, in the DFT code, 2 runs (65 atoms): 20 to 21 s each on 16 vCPUs (AMD EPYC).", "HSE06 single point, in the DFT code, 2 runs (65 atoms): 82 s each on 16 vCPUs (AMD EPYC).", "RPA+ single point on r²SCAN's orbitals, in the DFT code, 2 runs (65 atoms): 823 to 852 s each on 32 vCPUs (AMD EPYC).", "RPA+ single point on HSE06's orbitals, in the DFT code, 2 runs (65 atoms): 950 to 1,044 s each on 32 vCPUs (AMD EPYC).", "CCSD(T) within RPA+ single point on HSE06's orbitals, in the DFT code, 2 runs (65 atoms): 1,873 to 2,097 s each on 32 vCPUs (AMD EPYC)."]}